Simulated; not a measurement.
{"formula": "La3IrGa", "space_group": "P-1", "property": "electric field gradients and quadrupole couplings", "method": {"name": "r²SCAN", "program": "dft", "known_error": "These runs use's own PAW data, which differ from the ground state's."}, "notes": ["The gradients are for atoms at rest. Vzz is the tensor's principal value of largest size. A coupling is the size of eQVzz/h, for the isotope's tabulated quadrupole moment Q (Stone, IAEA, INDC(NDS)-0833, 2021). A site's number counts its element's sites in the structure's order.", "Spin–orbit coupling is left out, which can move the gradients at and beside Ir. In our tests it moved some heavy elements' by next to nothing, and Bi's in Bi₂Se₃ by over half.", "At La1, La2, La3 and Ga, a coarser mesh of k-points may change the gradient by up to a quarter, or by 0.04 × 10²¹ V/m² where it is small."], "caution": "Some of these results are doubtful; see the notes after them.", "structure": {"cell": {"a": 5.916, "b": 6.703, "c": 8.609, "alpha": 71.06, "beta": 79.71, "gamma": 64.93}, "sites": [["La", "2i", 0.0523, 0.1528, 0.1316], ["La", "2i", 0.3295, 0.213, 0.6516], ["La", "2i", 0.3804, 0.475, 0.2217], ["Ir", "2i", 0.4148, 0.851, 0.9617], ["Ga", "2i", 0.1335, 0.774, 0.5115]], "relaxed_in": "r²SCAN", "starting_structure": "a calculated one from the Alexandria database"}, "values": {"sites": {"La1": {"Vzz_1e21_V_per_m2": 6.44, "asymmetry": 0.92, "isotope": "139La", "quadrupole_coupling_size_MHz": 32.1, "highest_NQR_line_MHz": 6.24}, "La2": {"Vzz_1e21_V_per_m2": 8.39, "asymmetry": 0.33, "isotope": "139La", "quadrupole_coupling_size_MHz": 41.8, "highest_NQR_line_MHz": 8.86}, "La3": {"Vzz_1e21_V_per_m2": -9.58, "asymmetry": 0.35, "isotope": "139La", "quadrupole_coupling_size_MHz": 47.7, "highest_NQR_line_MHz": 10.1}, "Ir": {"Vzz_1e21_V_per_m2": -29.9, "asymmetry": 0.55, "Vzz_axis": "at 86° to its shortest bond (to La)", "isotope": "191Ir", "quadrupole_coupling_size_MHz": 589, "highest_NQR_line_MHz": 309}, "Ga": {"Vzz_1e21_V_per_m2": -3.33, "asymmetry": 0.22, "isotope": "69Ga", "quadrupole_coupling_size_MHz": 13.8, "highest_NQR_line_MHz": 6.94}}}, "ground_state": {"method": "r²SCAN", "program": "dft", "energy_above_hull_meV_per_atom": 59, "magnetic_order": "none"}, "notes_on_the_results": {"notes": ["By Löwdin's projections in the DFT code, Ir's d orbitals hold 8.04 electrons, and dxy + dx²−y² − (dxz + dyz)/2 − dz² is −0.01, with z along the axis of Vzz. These counts move charge from anions to cations, so they compare only between sites with like neighbours, and to about 0.03 electron. A positive imbalance makes Vzz more positive, but uneven p orbitals, which aren't counted, often outweigh it.", "The gradient at Ir is less sure than the known error says.", "Where the asymmetry is near 1, Vzz's sign and axis say little."]}, "run_times": {"this_property": ["r²SCAN single point with electric field gradients (10 atoms, 1,440 k-points): 4.0 min on 16 vCPUs (Intel Xeon).", "r²SCAN single point with electric field gradients on a coarser k-mesh as a check (10 atoms, 770 k-points): 72 s on 16 vCPUs (Intel Xeon).", "r²SCAN single point (10 atoms, 360 k-points): 38 s on 16 vCPUs (AMD EPYC).", "Together these used 93 vCPU-minutes."]}}